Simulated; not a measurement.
{"formula": "HfZrO4", "space_group": "I4_1/a", "property": "band gap under pressure", "method": {"name": "r²SCAN, from cells of slightly less and more volume with the shape and atoms relaxed, at 0 K", "program": "dft", "known_error": "In our tests of r²SCAN on nine mostly stiff crystals without moments, the gap's dE/d ln V was on average 1.0 eV from the measured one and its dE/dP 7 meV per GPa, though a soft crystal's error per GPa can be many times that."}, "notes": ["The slopes leave out spin–orbit coupling, which can change them.", "The remaining notes are on the crystal's structure and ground state.", "The gap in r²SCAN is typically 20 to 30% too narrow, by our tests."], "caution": "Some of these results are doubtful; see the notes after them.", "values": {"gap_slope_with_pressure_meV_per_GPa": null, "gap_slope_with_log_volume_eV": null, "least_direct_gap_slope_with_log_volume_eV": null, "hydrostatic_bulk_modulus_GPa": 188}, "structure": {"origin_choice": 2, "cell": {"a": 5.076, "c": 10.43}, "sites": [["Hf", "4a", 0, 0.25, 0.125], ["Zr", "4b", 0, 0.25, 0.625], ["O", "16f", 0.2486, -0.0012, 0.7768]], "relaxed_in": "r²SCAN", "starting_structure": "a calculated one from the Materials Project"}, "ground_state": {"method": "r²SCAN", "program": "dft", "energy_above_hull_meV_per_atom": 38, "band_gap_eV": 4.87, "band_gap_with_spin_orbit_eV": 4.87, "magnetic_order": "none"}, "notes_on_the_results": {"notes": ["With 2% less and more volume (steps of 0.02 in ln V), and the shape and atoms relaxed, the pressure changes by +3.98 and −3.52 GPa, which is a bulk modulus of 188 GPa. Each 1% of volume changes a by 0.24% and c by 0.52%.", "The r²SCAN gap changes by +1 meV when squeezed and by −13 meV when stretched. Those make no single slope. The squeezed side alone gives a dE/d ln V of −0.07 eV and the stretched side −0.65, and neither counts as a result.", "The least direct gap changes by −36 meV when squeezed and by +21 meV when stretched. Those make no single slope. The squeezed side alone gives a dE/d ln V of 1.80 eV and the stretched side 1.07, and neither counts as a result."]}, "run_times": {"this_property": ["r²SCAN relaxation in a fixed cell, 5 runs (12 atoms, 288 k-points): from 8 s (1 step) to 10 s (5 steps) on 16 vCPUs (AMD EPYC), summing to 46 s.", "r²SCAN single point with band energies, 3 runs (12 atoms, 75 k-points, bands at 24 k-points): 7 to 8 s each on 4 vCPUs (AMD EPYC), summing to 23 s.", "Together these used 14 vCPU-minutes."]}}